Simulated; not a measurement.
{"formula": "BaSrMgAsP", "space_group": "Cmc2_1", "property": "surface energy and band edges", "of": {"face": "(1 0 0)", "termination": "BaSrMgAsP, with BaSrMgAsP at 2.24 Å beneath it as cut"}, "method": {"name": "r²SCAN+rVV10 on a slab, with HSE06 for the band edges that are marked so", "program": "dft", "known_error": "In our tests on ten faces, ionisation energies were on average 0.4 eV off in HSE06 and 0.8 in r²SCAN, and up to 1.1 and 1.7 too low (MgO), and seven faces' affinities 0.3 and 0.4 eV off on average, and up to 0.9 and 1.2; the surface energy is untested."}, "notes": ["The band edges are the crystal's own, and leave out the face's states in the gap.", "The cut breaks 6.2 Sr–P (3.09 to 3.16 Å), 3.1 Ba–As (3.30 Å), 3.1 Ba–P (3.39 Å) and 3.1 Mg–As (2.67 Å) bonds per nm², for the two new faces together.", "The slab is bare and stoichiometric. A learned potential (PET-OMat) chose its cut and starting positions, from which r²SCAN+rVV10 relaxed it, with its middle held. A reconstruction may have been missed.", "The remaining notes are on the crystal's structure and ground state.", "The gap in r²SCAN+rVV10 is typically 20 to 30% too narrow, by our tests."], "values": {"surface_energy_J_per_m2": 1.04, "ionisation_energy_eV": 3.82, "electron_affinity_eV": 2.56, "ionisation_energy_hse06_eV": 3.95, "electron_affinity_hse06_eV": 2.39, "gap_at_face_eV": 1.05, "filled_surface_states_above_valence_top_eV": 0.21, "tensile_surface_stress_averaged_over_directions_N_per_m": -0.1, "outer_atoms_move_out_from_slab_middle_A": {"Ba": -0.09, "Sr": -0.14, "Mg": -0.03, "As": 0.13, "P": -0.25}}, "structure": {"cell": {"a": 4.484, "b": 17.455, "c": 7.426}, "sites": [["Ba", "4a", 0, 0.1996, 0], ["Sr", "4a", 0, 0.0311, 0.3045], ["Mg", "4a", 0, 0.409, 0.155], ["As", "4a", 0, 0.1649, 0.5683], ["P", "4a", 0, 0.4462, 0.5091]], "relaxed_in": "r²SCAN+rVV10", "starting_structure": "a calculated one from the Open Quantum Materials Database", "slab": {"atoms": 80, "thickness_A": 17.9, "surface_cell": {"a": 7.43, "b": 17.46, "gamma": 90.0}}}, "ground_state": {"method": "r²SCAN+rVV10", "program": "dft", "energy_above_hull_meV_per_atom": 3, "magnetic_order": "none"}, "run_times": {"this_property": ["The learned potential PET-OMat, first guess at the structure, which DFT may not use (10 atoms): 9 s on 4 vCPUs (AMD EPYC).", "The learned potential PET-OMat, screening and relaxations of candidate slabs, 4 runs (at most 128 atoms): from 28 s (1 face) to 2.9 min (13 faces) on 16 vCPUs (Intel Xeon), summing to 4.9 min.", "r²SCAN+rVV10 single point, 14 runs: from 10 s (20 atoms, 36 k-points) to 4.2 min (60 atoms, 42 k-points, cell with vacuum) on 16 vCPUs, summing to 16 min.", "r²SCAN+rVV10 single point, 6 runs: from 10 s (10 atoms, 60 k-points) to 28 s (10 atoms, 120 k-points) on 4 vCPUs, summing to 1.8 min.", "r²SCAN+rVV10 relaxation in a fixed cell, 4 runs (cell with vacuum): from 11 s (20 atoms, 12 k-points, 4 steps) to 69 s (80 atoms, 6 k-points, 5 steps) on 16 vCPUs (AMD EPYC), summing to 2.5 min.", "r²SCAN+rVV10 single point with band energies, 2 runs (cell with vacuum): 41 s (30 atoms, 15 k-points, bands at 26 k-points) and 2.8 min (80 atoms, 8 k-points, bands at 14 k-points) on 16 vCPUs (AMD EPYC).", "r²SCAN+rVV10 single point with band energies, 2 runs (10 atoms, bands at 1 k-point): 8 s (48 k-points) and 8 s (36 k-points) on 4 vCPUs (AMD EPYC).", "HSE06 single point with band energies (10 atoms, 48 k-points, bands at 2 k-points): 23 s on 16 vCPUs (AMD EPYC).", "HSE06 single point, 2 runs (cell with vacuum): 29 s (20 atoms, 6 k-points) and 2.0 min (50 atoms, 3 k-points) on 16 vCPUs (AMD EPYC).", "Together these used 8.0 vCPU-hours.", "These runs were for 5 cuts of its faces together."]}}